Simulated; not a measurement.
{"formula": "TaNb12Sb3", "space_group": "Pmmm", "property": "relaxed structure and formation energy", "method": {"name": "r²SCAN", "program": "dft", "known_error": "On alloys and other crystals with few anions or none in our tests, it missed measured formation enthalpies by 0.05 eV per atom and volumes by 1.5% on average. Its competing phases and elements may have used any of our builds. Put on one zero, their energies agreed within 0.13 meV per atom in nine of ten, but about one magnetic run in fifty ended in another state."}, "notes": ["A learned potential took the relaxation's first steps, and DFT finished it. No distortion of lower symmetry was looked for, except any that an order of spins or orbitals brings, so the crystal may be unstable against one.", "The values with spin–orbit coupling rest on a further run, with no atom moved. All the others leave it out.", "The hull is built from a list of measured and predicted phases of these elements, in the same method. Most of those were relaxed by a learned potential and then loosely by DFT, which in a few left the potential's cell as it was.", "In our tests the cohesive energies of 22 transition metals missed by 0.4 eV per atom on average, and a compound carries its elements' errors in proportion.", "The states at the Fermi level are averaged over about 0.1 eV.", "A label such as Nb1 counts that element's sites, in the structure's order.", "The formation energy is relative to bcc Ta, bcc Nb and rhombohedral Sb.", "Our list of phases has no other structure of this formula, so none was compared."], "values": {"formation_energy_eV_per_atom": -0.282, "energy_above_hull_meV_per_atom": 0, "cohesive_energy_eV_per_atom": 6.08, "band_gap_eV": 0.0, "states_at_fermi_level_per_eV_per_atom": 0.53, "unenhanced_sommerfeld_coefficient_mJ_per_K2_per_mol_of_atoms": 1.24, "density_g_per_cm3": 9.36, "volume_Å3_per_atom": 18.42, "magnetic_order": "none", "formation_energy_with_spin_orbit_eV_per_atom": -0.283, "band_gap_with_spin_orbit_eV": 0.0, "states_at_fermi_level_with_spin_orbit_per_eV_per_atom": 0.54, "dimensions_of_bonding": 3, "is_polar": false, "nearest_neighbours_Å": {"Nb–Nb": 2.55, "Ta–Nb": 2.92, "Nb–Sb": 2.95}, "neighbours": {"Ta": "12 Nb (4 at 2.92, 4 at 2.93 and 4 at 2.94 Å) [icosahedron]", "Nb1 and Nb3": "10 Nb (2 at 2.55 to 2.71 and 8 at 3.21 to 3.23 Å), 2 Ta at 2.93 to 2.94 Å and 2 Sb at 2.96 to 2.97 Å", "Nb2 and Nb4": "10 Nb (2 at 2.62 to 2.67 and 8 at 3.23 to 3.27 Å) and 4 Sb at 2.95 to 2.96 Å", "Nb5": "10 Nb (2 at 2.60 to 2.68 and 8 at 3.21 to 3.27 Å), 1 Ta at 2.92 Å and 3 Sb at 2.96 Å", "Sb1 and Sb2": "12 Nb at 2.95 to 2.97 Å [icosahedron]"}, "lowest_mixture_of_other_formulas": [{"formula": "Nb3Sb", "space_group": "Pm-3n", "share_of_atoms": 0.5, "formation_energy_eV_per_atom": -0.364, "structure_is_from": "the Materials Project"}, {"formula": "TaNb6Sb", "space_group": "Pm-3", "share_of_atoms": 0.5, "formation_energy_eV_per_atom": -0.2, "structure_is_by_analogy": true}], "energy_above_that_mixture_meV_per_atom": 0}, "structure": {"cell": {"a": 5.282, "b": 5.287, "c": 10.555}, "sites": [["Ta", "1a", 0, 0, 0], ["Nb", "2k", 0.2435, 0.5, 0], ["Nb", "2l", 0.2519, 0.5, 0.5], ["Nb", "2s", 0.5, 0, 0.1209], ["Nb", "2s", 0.5, 0, 0.3742], ["Nb", "4u", 0, 0.2463, 0.2476], ["Sb", "1c", 0, 0, 0.5], ["Sb", "2t", 0.5, 0.5, 0.2496]], "relaxed_in": "r²SCAN", "before_relaxation": {"source": "a guess, made by putting other elements into another crystal's structure, and relaxing or resizing it with learned potentials", "space_group": "Pmmm", "cell": {"a": 5.291, "b": 5.314, "c": 10.595}, "sites": [["Ta", "1a", 0, 0, 0], ["Nb", "2k", 0.243, 0.5, 0], ["Nb", "2l", 0.2501, 0.5, 0.5], ["Nb", "2s", 0.5, 0, 0.1223], ["Nb", "2s", 0.5, 0, 0.3755], ["Nb", "4u", 0, 0.2463, 0.2473], ["Sb", "1c", 0, 0, 0.5], ["Sb", "2t", 0.5, 0.5, 0.2515]]}}, "notes_on_the_results": {"notes": ["The relaxed crystal is itself among the listed phases, one built by analogy with a form of TaNb₁₂Sn₃.", "No lower state came from starting with parallel spins."]}, "run_times": {"relaxation_and_ground_state": ["The learned potential PET-MAD, first guess at the structure, which DFT may not use (16 atoms): 10 s on 4 vCPUs (AMD EPYC).", "r²SCAN single point, 2 runs (16 atoms): 16 s (144 k-points, light settings) and 24 s (36 k-points, spin-polarised) on 4 vCPUs (AMD EPYC).", "r²SCAN single point, 3 runs (16 atoms): from 13 s to 14 s (both of those: 144 k-points, spin-polarised, light settings) on 16 vCPUs (AMD EPYC), summing to 40 s.", "r²SCAN relaxation (16 atoms, 144 k-points, 5 steps): 16 s on 16 vCPUs (AMD EPYC).", "r²SCAN single point with band energies (16 atoms, 144 k-points, bands at 162 k-points): 19 s on 16 vCPUs (AMD EPYC).", "r²SCAN single point with density of states (16 atoms, 64 k-points, 512-point k-mesh for the density of states): 15 s on 16 vCPUs (AMD EPYC).", "r²SCAN+SOC single point with density of states (16 atoms, 64 k-points, 512-point k-mesh for the density of states): 46 s on 16 vCPUs (AMD EPYC).", "Together these used 40 vCPU-minutes."]}}